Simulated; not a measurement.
{"formula": "V2CrZn", "space_group": "P4/mmm", "property": "altermagnetism and spin splitting", "method": {"name": "r²SCAN", "program": "dft", "known_error": "Its classing of a given order agreed with a second analysis for all 137 antiferromagnets in our tests, so it is as sure as the calculated order and structure."}, "notes": ["In the calculated order, spins are opposed in all of the V–V pairs at 2.69 Å and in none at 2.96 Å. The real crystal's pattern can be another.", "The remaining notes are on the crystal's structure and ground state.", "r²SCAN puts the magnetic metals Cr, Fe and Co too low in energy beside many of their compounds, so one that has been made can seem unstable, most of all where that element is among its competing phases."], "caution": "The crystal's structure or ground state is in some doubt; see the notes after the results.", "values": {"is_altermagnet": false, "largest_spin_moment_within_a_sphere_μB": 0.62}, "structure": {"cell": {"a": 2.962, "c": 5.896}, "sites": [["V", "2g", 0, 0, 0.2282], ["Cr", "1c", 0.5, 0.5, 0], ["Zn", "1d", 0.5, 0.5, 0.5]], "relaxed_in": "r²SCAN", "starting_structure": "a calculated one from the Alexandria database"}, "ground_state": {"method": "r²SCAN", "program": "dft", "energy_above_hull_meV_per_atom": 75, "magnetic_order": "antiferromagnetic"}, "notes_on_the_results": {"notes": ["It isn't an altermagnet, since an inversion takes one spin's atoms to the other's, which makes the two spins' bands the same at every k-point. None of the orders that were searched is one.", "The remaining notes are on the crystal's structure and ground state.", "DFT often gives a metal weak moments that the real one lacks, so this one's may not be real."]}}